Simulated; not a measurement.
{"formula": "La5Mg2Al", "space_group": "I4/mmm", "property": "Bader charges", "method": {"name": "r²SCAN, with Bader's analysis of the density", "program": "our DFT code", "known_error": "In our tests on over 100 crystals, our DFT code's and VASP's mean charges of an element differed by 0.01 e in the median, and by about 0.3 e at most, in perchlorates, where our DFT code's match a calculation with all the electrons."}, "notes": ["Sites are numbered by element in the order of the structure's list, and are given only where an element's atoms differ by 0.05 e or more.", "A Bader charge is not an oxidation state: in a salt it's usually smaller, and in an alloy it also counts how the atoms share the space.", "Our own script averages the atoms' charges, and gives any maximum of the density on a bond between two like atoms of a non-metal or metalloid to those atoms.", "Electrons between the atoms, as in an electride, count as an atom's unless the density has a maximum there."], "caution": "The crystal's structure or ground state is in some doubt; see the notes after the results.", "structure": {"cell": {"a": 8.308, "c": 7.327}, "sites": [["La", "2a", 0, 0, 0], ["La", "8f", 0.25, 0.25, 0.25], ["Mg", "4c", 0, 0.5, 0], ["Al", "2b", 0, 0, 0.5]], "relaxed_in": "r²SCAN", "starting_structure": "a calculated one from the Alexandria database"}, "values": {"mean_charges_e": {"La": 0.49, "Mg": -0.41, "Al": -1.62}, "charges_of_unlike_sites_e": {"La1": 0.08, "La2": 0.59}, "mean_basin_volumes_Å3": {"La": 31.7, "Mg": 28.0, "Al": 38.5}}, "ground_state": {"method": "r²SCAN", "program": "our DFT code", "energy_above_hull_meV_per_atom": 97, "magnetic_order": "antiferromagnetic", "kind_of_order_is_decided_in_this_method": false}, "notes_on_the_results": {"notes": ["The remaining notes are on the crystal's structure and ground state.", "The magnetic order is undecided, since the lowest states are too close to rank with confidence. DFT often gives a metal weak moments that the real one lacks, so this one's may not be real."]}, "run_times": {"this_property": ["Our DFT code, r²SCAN single point with Bader charges (16 atoms, 180 k-points, spin-polarised): 70 s on 16 vCPUs (Intel Xeon)."]}}